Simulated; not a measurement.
{"formula": "Mg2SbN", "space_group": "R-3m", "property": "electric field gradients and quadrupole couplings", "method": {"name": "r²SCAN", "program": "dft", "known_error": "In our tests on 74 crystals, 83 quadrupole couplings of various elements lay typically 10% from the measured ones, and within 25% four times in five, though small ones can be far off."}, "notes": ["The gradients are for atoms at rest. Vzz is the tensor's principal value of largest size. A coupling is the size of eQVzz/h, for the isotope's tabulated quadrupole moment Q (Stone, IAEA, INDC(NDS)-0833, 2021).", "Spin–orbit coupling is left out, which can move the gradients at and beside Sb. In our tests it moved some heavy elements' by next to nothing, and Bi's in Bi₂Se₃ by over half."], "caution": "Some of these results are doubtful; see the notes after them.", "structure": {"cell": {"a": 3.25, "c": 21.877}, "sites": [["Mg", "6c", 0, 0, 0.2129], ["Sb", "3a", 0, 0, 0], ["N", "3b", 0, 0, 0.5]], "relaxed_in": "r²SCAN", "starting_structure": "a calculated one from the Alexandria database"}, "values": {"sites": {"Mg": {"Vzz_1e21_V_per_m2": 1.79, "asymmetry": 0.0, "isotope": "25Mg", "quadrupole_coupling_size_MHz": 8.61, "highest_NQR_line_MHz": 2.58}, "Sb": {"Vzz_1e21_V_per_m2": -52.9, "asymmetry": 0.0, "Vzz_axis": "along c", "isotope": "121Sb", "quadrupole_coupling_size_MHz": 695, "highest_NQR_line_MHz": 208}, "N": {"Vzz_1e21_V_per_m2": 2.14, "asymmetry": 0.0, "isotope": "14N", "quadrupole_coupling_size_MHz": 1.06, "highest_NQR_line_MHz": 0.791}}}, "ground_state": {"method": "r²SCAN", "program": "dft", "energy_above_hull_meV_per_atom": 35, "magnetic_order": "none"}, "notes_on_the_results": {"notes": ["By Löwdin's projections, Sb's p orbital along the axis of Vzz holds 1.73 electrons, and the two across it 1.01 each on average. These counts move charge from anions to cations, so they compare only between sites with like neighbours, and to about 0.03 electron. In our tests such counts followed large changes of a gradient, but not always those of about 10%.", "At Mg and N, a coarser mesh of k-points may change the gradient by up to a quarter, or by 0.04 × 10²¹ V/m² where it is small."]}, "run_times": {"this_property": ["r²SCAN single point with electric field gradients (4 atoms, 17,150 k-points): 13 s on 16 vCPUs (AMD EPYC).", "r²SCAN single point with electric field gradients (4 atoms, 6,250 k-points): 18 s on 4 vCPUs (AMD EPYC).", "r²SCAN single point (4 atoms, 3,200 k-points): 14 s on 4 vCPUs (AMD EPYC).", "Together these used 5.6 vCPU-minutes."]}}